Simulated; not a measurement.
{"formula": "Nb2V4Si3C3", "space_group": "C2/c", "property": "optical response and colour of a metal", "method": {"name": "r²SCAN", "program": "dft", "known_error": "In our tests on 21 metals, its reflectance near 633 nm missed the measured one by 4 percentage points in the median, but by 19 to 28 in copper, TiN and AuAl₂, and in an earlier test by 38 in VN."}, "notes": ["The spectrum is that of independent particles, without local fields or spin–orbit coupling. The free electrons' damping isn't calculated, but taken as 0.1 eV. The transitions between bands are smeared by 0.1 eV, and their lifetimes, which would smooth peaks and dips, are left out.", "A reflectance is a flat surface's at normal incidence, and the colour is that of its mirror reflection in daylight. They and ε are means over polarisations. The film is free-standing and has that mean ε, and the sunlight is AM1.5G. The sphere is far smaller than the wavelength, and a value for a range is a mean over photon energy. The dip is the lowest clear local minimum from 390 to 750 nm, and its place is only rough.", "The lowest plasmon is taken as the first energy at which ε₁ rises through zero with an ε₂ under 2, or under 5 if that zero is sharp. The strongest peak of energy loss can lie far higher. Over 8 eV ε₁ often grazes zero, so the plasmon can be many eV wide, and another zero could have counted. Its energy hasn't been tested against measurement."], "values": {"unscreened_plasma_energy_of_free_electrons_eV": 3.16, "least_unscreened_plasma_energy_over_polarisations_eV": 2.28, "polarisation_of_plasmon_and_onset": "in the direction in which the crystal conducts best", "lowest_plasmon_eV": 21.9, "interband_onset_eV": null, "reflectance_percent": {"450 nm": 43, "550 nm": 49, "633 nm": 50, "650 nm": 50}, "permittivity_at_633_nm": {"ε1": 2.0, "ε2": 19}, "dip_in_reflectance": {"wavelength_nm": 430, "reflectance_percent": 42}, "interband_ε2": {"0.5 eV": 84, "0.75 eV": 51, "1 eV": 33, "1.25 eV": 33, "1.5 eV": 25, "2 eV": 18, "3 eV": 15, "5 eV": 13}, "colour_CIELAB": {"L*": 76, "a*": -1, "b*": 5, "C*": 6}, "sunlight_absorbed_by_an_opaque_piece_percent": 44, "daylight_through_a_10_nm_film_percent": 26, "width_of_hyperbolic_range_eV": 0.0, "absorption_of_a_small_sphere_in_water_um2_per_um3": {"400 to 700 nm": 14, "700 to 1350 nm": 5.3}, "mean_interband_ε2_from_800_to_2500_nm": 42}, "structure": {"cell": {"a": 9.01, "b": 5.204, "c": 12.623, "beta": 103.83}, "sites": [["Nb", "8f", 0.0463, 0.0819, 0.8927], ["V", "8f", 0.1124, 0.4137, 0.0869], ["V", "8f", 0.2224, 0.4182, 0.413], ["Si", "4e", 0, 0.5216, 0.25], ["Si", "8f", 0.1968, 0.1128, 0.2497], ["C", "4c", 0.25, 0.25, 0], ["C", "8f", 0.0846, 0.2538, 0.5]], "relaxed_in": "r²SCAN", "starting_structure": "a calculated one from the Open Quantum Materials Database"}, "ground_state": {"method": "r²SCAN", "program": "dft", "energy_above_hull_meV_per_atom": 57, "magnetic_order": "none"}, "notes_on_the_results": {"notes": ["The free electrons' plasma energy is 3.16 eV (3.5 at 4° from a, 3.5 along b and 2.3 nearly perpendicular to the ab plane). The plasmon is given for light polarised in the direction in which the crystal conducts best. That polarisation's ε₁ first rises through zero at 1.08 eV, but with an ε₂ of 26 that is too damped to count as a plasmon. The lowest zero that is sharp, or has little loss, is the plasmon at 21.90 eV.", "For light polarised in the direction in which the crystal conducts best, the ε₂ of the transitions between bands is already over 1 at 0.3 eV, the lowest energy that is looked at, so no onset is given. A clear window, in which it stays under 1 just above the plasmon, is looked for only where the plasmon lies under 5 eV.", "At 633 nm, by axis, ε is −1.8 + 23i nearly perpendicular to the ab plane, 3.5 + 16i at 5° from a and 4.4 + 16i along b. Depending on the polarisation, the reflectance runs from 47 to 57%, a contrast of 11 points by the unrounded values.", "The absorption of a small sphere of it in water has no strong, clear peak between 0.5 and 5 eV, but rises to 37 μm² per μm³ by 5 eV. The sphere's plasmon needs ε₁ near −3.5 and a small ε₂.", "From 4.76 eV to 5.86 eV, ε₁ is negative for one polarisation and positive for another, and that is the widest of several such stretches. But to count as hyperbolic it has to be larger in size than ε₂ in both, and no such range is 0.05 eV wide. Within that stretch it comes nearest at 5.50 eV, where ε is −1.4 + 12i along a and 1.6 + 14i perpendicular to the ab plane."]}, "run_times": {"this_property": ["r²SCAN single point with independent-particle optics (24 atoms, 243 k-points, 258 bands, k·p interpolation between the k-points): 2.6 min on 16 vCPUs (Intel Xeon)."]}}